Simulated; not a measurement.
{"subject": "A step of wet etching: the Si–O bond of Si(CH₃)(OH)₂–OSiH₃, attacked in water by acetic acid, with 3 further water molecules", "context": "The cluster is a free molecule that stands for one site of a low-k organosilicate, with no lattice to hold it. The etchant is met in etchants and developers with acetic acid. Clusters and etchants are crossed systematically, so this needn't be a workable etch, and one step's rate isn't a film's etch rate.", "cluster_smiles": "C[Si:1](O)(O)[O:2][SiH3]", "etchant_smiles": "[OH:3]C(C)=O", "numbered_atoms": "1 is the centre, 2 leaves it, and 3 or an atom like it attacks. Protons on N, O, S and halogens are free to move, so the names are of the starting forms.", "total_charge": 0, "method": {"search": "A learned potential (OrbMol-v2), with a correction for the solvent that we fitted to DFT, searched at random for the complexes, intermediates and saddles, with protons passing directly or by way of the other molecules. It kept only paths on which the named etchant breaks the named bond, though a water may bind the centre too, and which leave the cluster's other bonds whole. So an attack by another of the molecules, on another bond or on a capping group may be faster. Most of that search ran on a quicker network that we taught to copy the potential, which then refined the lowest. All structures are closed shells, so no path by way of radicals, or of the solid's own electrons and holes, was searched.", "structures_and_vibrations": "B3LYP-D4 in PySCF, in a C-PCM continuum of water with SMD's radii (but at least 2 Å for metals), then converged the lowest candidates, followed each saddle downhill to both its ends by relaxations in short steps, and gave the vibrations, by differences of its forces. Its basis is def2-SVP on H to F, and def2-TZVP on heavier atoms without the main groups' f functions, with diffuse functions on N, chalcogens and halogens. Every structure, vibration and energy here is from DFT or beyond. ", "energies": "Final energies are single points by PySCF, in the def2-TZVPD basis with density fitting, in SMD's continuum of water at 25 °C, with SMD18's radii for Br and I and at least 2 Å for each metal. Elements past Kr have def2's scalar-relativistic core potentials, and there is no other relativity, no spin–orbit coupling and no counterpoise correction. The second continuum is C-PCM, with 1.2 times the van der Waals radii (1.32 Å for H, and at least 2.4 Å for metals) and no surface tensions. The values in a vacuum are on the same structures. There most ions with two or more negative charges don't bind their last electrons, which only the basis holds in. CCSD(T) is a composite estimate of its basis limit in a vacuum, with ωB97M-V's solvation energy added: Hartree–Fock in quadruple zeta, MP2's correlation extrapolated from triple and quadruple zeta (both by PySCF), and Psi4's DLPNO-CCSD(T) less its local MP2 in triple zeta, with its normal cut-offs, but for a tight one on pairs and looser ones on triples. The bases are jun-cc-pV(n+d)Z for H, B to F and Al to Cl, cc-pwCVnZ for the d block, and aug-cc-pwCVnZ less its highest diffuse shell for the heavier p block, with core potentials from Cu on. The d block's outer cores and the heavier p block's d shells are correlated, and other cores are frozen. On 14 small reactions of ours, the local approximation was 0.014 eV (0.6% of their mean size) from canonical CCSD(T) on average, and at most 0.04 eV (3%), and bound every complex a little too weakly.", "charges_and_bond_orders": "Charges, Wiberg's bond orders (both in intrinsic atomic orbitals) and frontier levels are ωB97M-V's in SMD. Atoms are numbered by their lines in that point's own structure, and angles are in degrees.", "free_energies": "A free energy adds to each method's energy the zero-point and thermal terms of a rigid rotor and harmonic oscillator, with Grimme's free-rotor entropy for soft modes, at 1 mol/L. Each state is the lowest arrangement that was found for it, with no symmetry number or entropy of conformers, so values are for one bond. Changes of conformer and of hydrogen bonds, the moves of protons away from an intermediate's centre or within the reactants' and products' complexes, and a metal's uptake of water are all taken to be fast.", "barriers_and_rates": "The barrier is the largest rise in free energy along the path, from the separate reactants, their complex, or any intermediate that is reached before that rise's top. B3LYP-D4, with estimated thermal terms, judges which minima off the path are so reached. But where such a minimum seemed deep enough to raise the barrier, and its way in lay within about 30 kJ/mol of that top, ωB97M-V at 25 °C settles it for all methods. Every method's barrier is along the path that is lowest by ωB97M-V, which needn't be its own lowest. Rates are Eyring's, with no tunnelling or recrossing. The continuum is that of pure water at 25 °C at every temperature, which is a rough stand-in for a hot or concentrated bath, and its own entropy is counted in the energy. Bringing molecules together costs a gas's entropy here, so a barrier from the separate reactants probably grows too fast with temperature, by roughly 15 kJ/mol in 100 K, and these rates give no reliable activation energy."}, "known_errors": "These calculations missed their check against measurements, in every method. On 31 measured rates of molecules in water, ωB97M-V's barriers are 13 kJ/mol (17%) off on average, which is over a hundredfold in rate. It orders 49 of 53 clearly different pairs of molecules' rates rightly, but its differences are about as far off as the measured ones are large. Against 19 etch rates of Si, Ge and their compounds, each taken as one site's barrier, it's 27 kJ/mol (30%) off, and orders only 16 of 21 clear pairs rightly, so it doesn't predict selectivities. Its 22 activation energies are 30 kJ/mol (51%) too low on average. No molecule tested an oxidation, fluoride's attack on Si, or any bond of Si or Ge but Si–O, and nothing tested HfO₂, ZrO₂, a low-k film or any III–V compound but AlN. For Si–O bonds, ωB97M-V's barriers are 13 kJ/mol (19%) too high on average for four methylsiloxanes with H₃O⁺ and OH⁻, but 30 (30%) too low against six etch rates of silica. In our own tests, three new searches in place of the one, with an earlier and less thorough way of following them up, moved 102 barriers by 4 kJ/mol (6%) on average, 13 of them by over 10, and by at most 26. Converging and vibrating the structures again in a triple-zeta basis on every atom moved 21 smaller cases' barriers by 1.2 kJ/mol (1.4%) on average, and by at most 4. The forces leave out the grid's response. Adding it, on a finer grid, moved 34 structures' free energies by 0.3 kJ/mol on average (0.4% of a typical barrier), and by at most 3.", "separate_reactants": {"about": "The zero of every level is the cluster alone at 1 mol/L, and the etchant together with its waters at 1 mol/L, each in the continuum.", "cluster": {"centre": "Si2", "centre's_charge": 1.86, "centre's_neighbours": [{"atoms": "Si2–O5", "group": "O(Si), which leaves", "length_ang": 1.635, "bond_order": 0.72, "charge": -1.02, "hydrogen_bonds_accepted": 0}, {"atoms": "Si2–C1", "group": "CH₃", "length_ang": 1.839, "bond_order": 0.8, "charge": -0.94, "angle_from_the_leaving_atom": 112}, {"atoms": "Si2–O3", "group": "OH", "length_ang": 1.648, "bond_order": 0.75, "charge": -0.91, "hydrogen_bonds_accepted": 0, "angle_from_the_leaving_atom": 110}, {"atoms": "Si2–O4", "group": "OH", "length_ang": 1.653, "bond_order": 0.74, "charge": -0.92, "hydrogen_bonds_accepted": 0, "angle_from_the_leaving_atom": 104}], "highest_filled_eV": -10.98, "lowest_empty_eV": 0.73}, "etchant_with_its_waters": {"molecules": "C₂H₄O₂ + 3 H₂O", "highest_filled_eV": -10.681}}, "mechanism": "associative: the centre takes a new group, and the bond breaks afterwards", "lowest_path_found": [{"point": "the reactants' complex", "molecules": "Si₂CH₈O₃ + C₂H₄O₂ + 3 H₂O", "free_energy_at_25_C_kJ_per_mol": {"ωB97M-V": 14.1, "PBE0-D3(BJ)": 10.5, "r²SCAN-D4": 9.4, "LC-ωPBE-D3(BJ)": 13.5, "ωB97M-V in C-PCM": 19.0}, "energy_without_thermal_terms_by_ωB97M-V_kJ_per_mol": -47.7, "centre": "Si2", "centre's_charge": 1.83, "centre's_neighbours": [{"atoms": "Si2–O5", "group": "O(Si), which leaves", "length_ang": 1.646, "bond_order": 0.7, "charge": -1.02, "hydrogen_bonds_accepted": 0}, {"atoms": "Si2–C1", "group": "CH₃", "length_ang": 1.839, "bond_order": 0.82, "charge": -0.94, "angle_from_the_leaving_atom": 111}, {"atoms": "Si2–O3", "group": "OH", "length_ang": 1.635, "bond_order": 0.79, "charge": -0.93, "hydrogen_bonds_accepted": 0, "angle_from_the_leaving_atom": 108}, {"atoms": "Si2–O4", "group": "OH", "length_ang": 1.659, "bond_order": 0.72, "charge": -0.89, "hydrogen_bonds_accepted": 1, "angle_from_the_leaving_atom": 107}]}, {"point": "saddle 1", "what": "Between the two ends of its descents, Si2–O10 forms and H30 moves from O13 to O5.", "unstable_mode_per_cm": "440i", "that_mode_mostly_changes": ["O13–H30", "O5–H30"], "free_energy_at_25_C_kJ_per_mol": {"ωB97M-V": 80.9, "PBE0-D3(BJ)": 77.4, "r²SCAN-D4": 72.3, "LC-ωPBE-D3(BJ)": 79.3, "ωB97M-V in C-PCM": 84.7}, "energy_without_thermal_terms_by_ωB97M-V_kJ_per_mol": 23.8, "centre": "Si2", "centre's_charge": 1.77, "centre's_neighbours": [{"atoms": "Si2–O5", "group": "OH(Si), which leaves", "length_ang": 1.865, "bond_order": 0.42, "charge": -0.9, "hydrogen_bonds_accepted": 0}, {"atoms": "Si2–C1", "group": "CH₃", "length_ang": 1.864, "bond_order": 0.78, "charge": -0.92, "angle_from_the_leaving_atom": 95}, {"atoms": "Si2–O3", "group": "OH", "length_ang": 1.669, "bond_order": 0.72, "charge": -0.89, "hydrogen_bonds_accepted": 1, "angle_from_the_leaving_atom": 89}, {"atoms": "Si2–O4", "group": "OH", "length_ang": 1.67, "bond_order": 0.71, "charge": -0.89, "hydrogen_bonds_accepted": 0, "angle_from_the_leaving_atom": 86}, {"atoms": "Si2–O10", "group": "O(C)", "length_ang": 1.908, "bond_order": 0.43, "charge": -0.65, "hydrogen_bonds_accepted": 0, "angle_from_the_leaving_atom": 173}], "other_changing_bonds": [{"atoms": "O5–H30", "length_ang": 1.162, "bond_order": 0.46}, {"atoms": "O13–H30", "length_ang": 1.259, "bond_order": 0.37}]}, {"point": "intermediate 1", "what": "an adduct", "molecules": "Si₂C₃H₁₂O₅ + 3 H₂O", "free_energy_at_25_C_kJ_per_mol": {"ωB97M-V": 79.9, "PBE0-D3(BJ)": 79.4, "r²SCAN-D4": 76.7, "LC-ωPBE-D3(BJ)": 79.5, "ωB97M-V in C-PCM": 79.7}, "energy_without_thermal_terms_by_ωB97M-V_kJ_per_mol": 15.8, "centre": "Si2", "centre's_charge": 1.78, "centre's_neighbours": [{"atoms": "Si2–O5", "group": "OH(Si), which leaves", "length_ang": 1.944, "bond_order": 0.35, "charge": -0.85, "hydrogen_bonds_accepted": 0}, {"atoms": "Si2–C1", "group": "CH₃", "length_ang": 1.86, "bond_order": 0.79, "charge": -0.92, "angle_from_the_leaving_atom": 92}, {"atoms": "Si2–O3", "group": "OH", "length_ang": 1.664, "bond_order": 0.72, "charge": -0.89, "hydrogen_bonds_accepted": 1, "angle_from_the_leaving_atom": 87}, {"atoms": "Si2–O4", "group": "OH", "length_ang": 1.667, "bond_order": 0.72, "charge": -0.89, "hydrogen_bonds_accepted": 0, "angle_from_the_leaving_atom": 83}, {"atoms": "Si2–O10", "group": "O(C)", "length_ang": 1.847, "bond_order": 0.47, "charge": -0.66, "hydrogen_bonds_accepted": 0, "angle_from_the_leaving_atom": 172}]}, {"point": "saddle 2", "what": "Between the two ends of its descents, Si2–O5 breaks.", "unstable_mode_per_cm": "98i", "that_mode_mostly_changes": ["Si2–O5"], "free_energy_at_25_C_kJ_per_mol": {"ωB97M-V": 82.0, "PBE0-D3(BJ)": 85.1, "r²SCAN-D4": 82.3, "LC-ωPBE-D3(BJ)": 86.0, "ωB97M-V in C-PCM": 81.2}, "energy_without_thermal_terms_by_ωB97M-V_kJ_per_mol": 22.2, "centre": "Si2", "centre's_charge": 1.81, "centre's_neighbours": [{"atoms": "Si2–O5", "group": "OH(Si), which leaves", "length_ang": 2.4, "bond_order": 0.15, "charge": -0.88, "hydrogen_bonds_accepted": 0}, {"atoms": "Si2–C1", "group": "CH₃", "length_ang": 1.846, "bond_order": 0.82, "charge": -0.92, "angle_from_the_leaving_atom": 82}, {"atoms": "Si2–O3", "group": "OH", "length_ang": 1.654, "bond_order": 0.74, "charge": -0.89, "hydrogen_bonds_accepted": 1, "angle_from_the_leaving_atom": 81}, {"atoms": "Si2–O4", "group": "OH", "length_ang": 1.649, "bond_order": 0.75, "charge": -0.89, "hydrogen_bonds_accepted": 0, "angle_from_the_leaving_atom": 77}, {"atoms": "Si2–O10", "group": "O(C)", "length_ang": 1.752, "bond_order": 0.56, "charge": -0.67, "hydrogen_bonds_accepted": 0, "angle_from_the_leaving_atom": 175}]}, {"point": "the products' complex", "molecules": "SiC₃H₈O₄ + SiH₄O + 3 H₂O", "free_energy_at_25_C_kJ_per_mol": {"ωB97M-V": 45.7, "PBE0-D3(BJ)": 42.7, "r²SCAN-D4": 42.9, "LC-ωPBE-D3(BJ)": 47.3, "ωB97M-V in C-PCM": 53.6}, "energy_without_thermal_terms_by_ωB97M-V_kJ_per_mol": -15.9, "centre": "Si2", "centre's_charge": 1.82, "centre's_neighbours": [{"atoms": "Si2–O5", "group": "OH(Si), which leaves", "length_ang": 3.692, "bond_order": 0, "charge": -0.9, "hydrogen_bonds_accepted": 1}, {"atoms": "Si2–C1", "group": "CH₃", "length_ang": 1.836, "bond_order": 0.83, "charge": -0.93}, {"atoms": "Si2–O3", "group": "OH", "length_ang": 1.627, "bond_order": 0.8, "charge": -0.93, "hydrogen_bonds_accepted": 0}, {"atoms": "Si2–O4", "group": "OH", "length_ang": 1.63, "bond_order": 0.8, "charge": -0.93, "hydrogen_bonds_accepted": 0}, {"atoms": "Si2–O7", "group": "O(C)", "length_ang": 1.723, "bond_order": 0.58, "charge": -0.68, "hydrogen_bonds_accepted": 1}]}], "barrier": {"at_25_C_kJ_per_mol": {"ωB97M-V": 82.0, "PBE0-D3(BJ)": 85.1, "r²SCAN-D4": 82.3, "LC-ωPBE-D3(BJ)": 86.0, "ωB97M-V in C-PCM": 84.7}, "range_over_the_methods_kJ_per_mol": 4.0, "that_range_as_percent_of_ωB97M-V's_barrier": 5, "by_ωB97M-V_it_runs": "from the separate reactants to saddle 2", "its_parts_by_ωB97M-V_kJ_per_mol": {"energy_in_a_vacuum": 2.5, "the_continuum": 19.7, "zero_point_energy": 6.3, "thermal_enthalpy": -0.3, "minus_T_times_entropy": 53.8}, "the_same_rise_by_the_structures'_B3LYP-D4_kJ_per_mol": 86.4}, "rates": [{"celsius": 25, "barrier_by_ωB97M-V_kJ_per_mol": 82.0, "log10_of_the_rate_per_second_with_1_mol_per_L_of_etchant": {"ωB97M-V": -1.6, "PBE0-D3(BJ)": -2.1, "r²SCAN-D4": -1.6, "LC-ωPBE-D3(BJ)": -2.3, "ωB97M-V in C-PCM": -2.0}, "log10_of_the_dilute_rate_constant_from_the_separate_reactants_by_ωB97M-V_L_per_mol_s": -1.6}, {"celsius": 80, "barrier_by_ωB97M-V_kJ_per_mol": 92.3, "log10_of_the_rate_per_second_with_1_mol_per_L_of_etchant": {"ωB97M-V": -0.8, "PBE0-D3(BJ)": -1.2, "r²SCAN-D4": -0.8, "LC-ωPBE-D3(BJ)": -1.4, "ωB97M-V in C-PCM": -1.2}}], "net_reaction": {"about": "That bond's reaction with the neutral reagent, between separate molecules in the continuum with no explicit water, each at 1 mol/L but for water, which is pure. Against eight measured equilibria, ωB97M-V's net reactions are 28 kJ/mol (109%) too favourable for the four in which HF replaces a borate's OH, and 6 (47%) off on average for the rest.", "smiles": "CC(=O)O + C[Si](O)(O)O[SiH3] >> CC(=O)O[Si](C)(O)O + O[SiH3]", "free_energy_at_25_C_kJ_per_mol": {"ωB97M-V": 22.1, "PBE0-D3(BJ)": 24.2, "r²SCAN-D4": 23.2, "LC-ωPBE-D3(BJ)": 24.1, "CCSD(T)": 24.4, "ωB97M-V in C-PCM": 23.7}, "energy_without_thermal_terms_by_ωB97M-V_kJ_per_mol": 22.6}, "other_saddles_or_held_points": {"about": "These are the structures' own B3LYP-D4 energies, with no thermal terms, above the reactants' complex. None is on the paths above.", "list": [{"between": ["the reactants' complex", "an adduct"], "is_a_saddle": true, "energy_kJ_per_mol": 65.0, "changing_bonds_ang": ["Si–O 2.55"]}, {"between": ["the reactants' complex", "the products' complex"], "is_a_saddle": true, "energy_kJ_per_mol": 91.5, "changing_bonds_ang": ["Si–O 1.90", "Si–O 1.89", "O–H 1.25", "O–H 1.03", "O–H 1.18", "O–H 1.56"]}, {"between": ["the products' complex", "an adduct"], "is_a_saddle": true, "energy_kJ_per_mol": 92.9, "changing_bonds_ang": ["Si–O 1.92", "O–H 1.22", "O–H 1.20"]}]}, "starts_in_the_search": 9217, "series": ["Si–OSiH₃, with OH or CH₃ on the centre, in which what changes is the number of CH₃ groups on the centre", "Si(OH)₂R–OSiH₃, in which what changes is the group R on the centre", "Si(CH₃)(OH)₂–OSiH₃ with each etchant"], "structures_ang": {"the separate cluster": ["C -0.397 -0.706 -1.971", "Si 0.187 -0.639 -0.228", "O 1.637 -1.423 -0.179", "O -0.876 -1.294 0.856", "O 0.368 0.902 0.288", "Si 0.000 2.008 1.450", "H -0.552 -1.749 -2.290", "H -1.351 -0.166 -2.078", "H 0.341 -0.245 -2.646", "H 2.095 -1.509 0.671", "H -1.137 -2.221 0.750", "H 0.542 1.575 2.761", "H 0.614 3.298 1.059", "H -1.471 2.168 1.558"], "the reactants' complex": ["C -2.243 -2.449 0.972", "Si -1.305 -0.867 0.964", "O -1.822 0.113 2.167", "O 0.309 -1.212 1.139", "O -1.482 -0.070 -0.465", "Si -1.521 -0.195 -2.105", "O 1.540 1.380 -1.468", "C 1.227 1.853 -0.288", "C 0.456 3.137 -0.306", "O 1.516 1.262 0.762", "O 1.497 -2.916 -0.663", "O 2.910 -0.798 -1.600", "O 0.024 1.908 3.006", "H -3.324 -2.257 0.878", "H -1.932 -3.085 0.128", "H -2.071 -3.005 1.907", "H -1.206 0.816 2.505", "H 0.917 -0.447 1.026", "H -2.768 -0.884 -2.522", "H -1.499 1.170 -2.676", "H -0.356 -0.968 -2.598", "H 2.064 0.500 -1.430", "H 0.650 3.711 -1.220", "H -0.616 2.878 -0.277", "H 0.686 3.731 0.588", "H 1.007 -2.395 0.016", "H 0.823 -3.182 -1.308", "H 3.716 -0.761 -1.062", "H 2.421 -1.604 -1.284", "H -0.265 2.833 2.964", "H 0.648 1.802 2.250"], "saddle 1": ["C -1.506 -0.262 0.791", "Si -0.071 -0.796 -0.272", "O 1.381 0.020 -0.156", "O -0.228 -2.074 -1.336", "O -0.538 0.291 -1.714", "Si -0.698 -0.161 -3.319", "O 2.283 -1.213 1.989", "C 1.392 -2.084 1.931", "C 1.361 -3.243 2.893", "O 0.439 -2.068 1.055", "O 1.909 2.655 -0.506", "O -2.180 3.204 0.876", "O -0.638 2.665 -1.260", "H -2.159 0.473 0.301", "H -1.131 0.173 1.732", "H -2.113 -1.140 1.061", "H 1.908 -0.286 0.627", "H 0.006 -2.941 -0.975", "H -0.948 1.107 -4.046", "H 0.544 -0.778 -3.832", "H -1.852 -1.065 -3.512", "H -1.948 4.033 1.324", "H 0.420 -3.213 3.464", "H 1.370 -4.188 2.327", "H 2.215 -3.211 3.580", "H -1.200 2.869 -0.463", "H 1.802 1.673 -0.406", "H -2.054 2.514 1.548", "H 2.548 2.774 -1.225", "H -0.624 1.426 -1.483", "H 0.308 2.846 -0.994"], "intermediate 1": ["C 0.375 0.696 2.227", "Si -0.331 0.691 0.507", "O 0.664 0.247 -0.750", "O -1.966 0.888 0.245", "O -0.826 -1.184 0.641", "Si -2.315 -1.883 0.267", "O 1.653 2.677 -1.114", "C 0.800 3.197 -0.376", "C 0.713 4.686 -0.181", "O -0.087 2.508 0.283", "O 0.292 -1.683 -2.626", "O 1.053 -2.820 1.100", "O 1.280 -3.874 -1.355", "H -0.377 1.092 2.931", "H 1.255 1.355 2.280", "H 0.664 -0.307 2.572", "H 1.191 1.016 -1.082", "H -2.248 1.788 0.029", "H -2.710 -1.564 -1.119", "H -3.344 -1.457 1.236", "H -2.078 -3.340 0.395", "H 0.379 -0.969 -1.945", "H -0.292 5.032 -0.470", "H 1.474 5.207 -0.775", "H 0.845 4.919 0.887", "H -0.042 -1.831 0.847", "H -0.651 -1.713 -2.846", "H 1.205 -3.258 0.216", "H 1.880 -2.360 1.312", "H 0.873 -3.130 -1.871", "H 0.674 -4.623 -1.464"], "saddle 2": ["C -0.021 0.296 2.442", "Si -0.361 0.818 0.705", "O 0.731 0.372 -0.455", "O -1.940 0.890 0.238", "O -0.947 -1.498 0.484", "Si -2.329 -2.039 -0.254", "O 1.657 2.879 -0.623", "C 0.833 3.314 0.184", "C 0.748 4.759 0.577", "O -0.055 2.542 0.780", "O 0.434 -1.146 -2.722", "O 1.096 -3.154 0.687", "O 1.178 -3.658 -1.970", "H 0.404 1.131 3.020", "H 0.692 -0.541 2.461", "H -0.946 -0.037 2.936", "H 1.276 1.147 -0.735", "H -2.255 1.746 -0.090", "H -2.234 -3.517 -0.380", "H -2.486 -1.458 -1.608", "H -3.508 -1.695 0.572", "H 0.477 -0.606 -1.897", "H -0.266 5.133 0.365", "H 1.492 5.355 0.037", "H 0.907 4.846 1.663", "H -0.169 -2.123 0.586", "H -0.492 -1.104 -3.004", "H 1.234 -3.383 -0.270", "H 1.892 -2.667 0.950", "H 0.918 -2.760 -2.302", "H 2.039 -3.842 -2.375"], "the products' complex": ["C -0.632 3.431 -1.336", "Si -0.512 1.628 -1.010", "O 0.163 0.905 -2.302", "O -1.955 1.010 -0.574", "O -1.912 -1.456 0.459", "Si -1.255 -1.798 1.941", "O 0.593 1.282 0.266", "C 0.543 1.788 1.510", "C 1.662 1.322 2.391", "O -0.344 2.549 1.858", "O -1.451 -3.029 -1.601", "O 2.240 -1.074 -0.106", "O 0.822 -1.719 -2.297", "H -1.215 3.606 -2.255", "H -1.124 3.957 -0.506", "H 0.371 3.862 -1.482", "H 0.359 -0.067 -2.336", "H -1.987 0.090 -0.198", "H -1.272 -0.534 2.710", "H 0.140 -2.288 1.801", "H -2.053 -2.829 2.653", "H -1.253 -3.946 -1.355", "H 1.593 0.230 2.516", "H 1.608 1.812 3.370", "H 2.627 1.535 1.906", "H -1.767 -2.099 -0.300", "H -0.590 -2.648 -1.909", "H 2.051 -1.639 0.659", "H 1.744 -0.250 0.069", "H 1.422 -1.620 -1.510", "H 1.382 -2.010 -3.032"]}, "run_times": ["search by a learned potential (OrbMol-v2) plus a model of solvation (31 atoms): 1,263 s on 32 vCPUs (AMD EPYC).", "convergence of saddles, with the descents to their ends, by B3LYP-D4 in C-PCM water, in PySCF, 8 runs (31 atoms): 462 to 1,634 s each on 8 vCPUs (AMD EPYC, Intel Xeon).", "relaxation of the lowest candidates by B3LYP-D4 in C-PCM water, in PySCF, 4 runs (31 atoms): 70 to 596 s each on 8 vCPUs (AMD EPYC, Intel Xeon).", "vibrations by B3LYP-D4 in C-PCM water, in PySCF, 5 runs (31 atoms): 622 to 1,045 s each on 32 vCPUs (AMD EPYC, Intel Xeon).", "def2-TZVPD single points in PySCF, in four functionals in SMD water, and in ωB97M-V also in C-PCM and a vacuum, 8 runs (31 atoms): 570 to 995 s each on 8 vCPUs (AMD EPYC, Intel Xeon).", "search by a learned potential (OrbMol-v2) plus a model of solvation, 3 runs (14 to 17 atoms): 100 to 685 s each on 16 vCPUs (AMD EPYC, Intel Xeon).", "relaxation of the lowest candidates by B3LYP-D4 in C-PCM water, in PySCF, 5 runs (6 to 17 atoms): 17 to 272 s each on 4 vCPUs (AMD EPYC, Intel Xeon).", "vibrations by B3LYP-D4 in C-PCM water, in PySCF, 3 runs (6 to 14 atoms): 21 to 393 s each on 4 vCPUs (AMD EPYC).", "vibrations by B3LYP-D4 in C-PCM water, in PySCF, 2 runs (16 to 17 atoms): 125 to 131 s each on 16 vCPUs (AMD EPYC).", "search by a learned potential (OrbMol-v2) plus a model of solvation, 2 runs (6 to 8 atoms): 18 to 22 s each on 4 vCPUs (AMD EPYC).", "def2-TZVPD single points in PySCF, in four functionals in SMD water, and in ωB97M-V also in C-PCM and a vacuum, 5 runs (6 to 17 atoms): 39 to 284 s each on 4 vCPUs (AMD EPYC)."]}